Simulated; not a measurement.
{"formula": "Zr4CuAl", "space_group": "P4/mcc", "property": "electric field gradients and quadrupole couplings", "method": {"name": "r²SCAN", "program": "dft", "known_error": "In our tests on 74 crystals, none a known magnet or with a U, 83 quadrupole couplings lay typically 10% from the measured ones, but small ones can be far off, and in four salts with nearly degenerate d orbitals Fe's Mössbauer splittings were mostly 1.6 to 3 times too large."}, "notes": ["The gradients are for atoms at rest. Vzz is the tensor's principal value of largest size. A coupling is the size of eQVzz/h, for the isotope's tabulated quadrupole moment Q (Stone, IAEA, INDC(NDS)-0833, 2021).", "The gradients are those of the magnetic state, whose order, uneven filling of the orbitals or slight distortion can give a site a gradient or an asymmetry that the structure's symmetry forbids. Where it makes a site's atoms differ, the largest is given. An NQR line leaves out the hyperfine field of that order, which would split it."], "caution": "Some of these results are doubtful; see the notes after them.", "structure": {"cell": {"a": 6.813, "c": 5.18}, "sites": [["Zr", "8m", 0.1498, 0.3413, 0], ["Cu", "2a", 0, 0, 0.25], ["Al", "2c", 0.5, 0.5, 0.25]], "relaxed_in": "r²SCAN", "starting_structure": "a calculated one from the Alexandria database"}, "values": {"sites": {"Zr": {"Vzz_1e21_V_per_m2": -6.25, "asymmetry": 0.32, "isotope": "91Zr", "quadrupole_coupling_size_MHz": 26.6, "highest_NQR_line_MHz": 7.83}, "Cu": {"Vzz_1e21_V_per_m2": 1.56, "asymmetry": 0.0, "Vzz_axis": "along c (towards a neighbouring Cu)", "isotope": "63Cu", "quadrupole_coupling_size_MHz": 8.31, "highest_NQR_line_MHz": 4.16}, "Al": {"Vzz_1e21_V_per_m2": 1.0, "asymmetry": 0.0, "isotope": "27Al", "quadrupole_coupling_size_MHz": 3.54, "highest_NQR_line_MHz": 1.06}}}, "ground_state": {"method": "r²SCAN", "program": "dft", "energy_above_hull_meV_per_atom": 51, "magnetic_order": "ferromagnetic", "kind_of_order_is_decided_in_this_method": false}, "notes_on_the_results": {"notes": ["By Löwdin's projections, Cu's d orbitals hold 9.64 electrons, and dxy + dx²−y² − (dxz + dyz)/2 − dz² is −0.01, with z along the axis of Vzz. These counts move charge from anions to cations, so they compare only between sites with like neighbours, and to about 0.03 electron. A positive imbalance makes Vzz more positive, but uneven p orbitals, which aren't counted, often outweigh it.", "At Zr and Al, a coarser mesh of k-points may change the gradient by up to a quarter, or by 0.04 × 10²¹ V/m² where it is small.", "The remaining notes are on the crystal's structure and ground state.", "Another structure of this formula, one from Alexandria in space group I422, lies 23 meV per atom below the crystal.", "The magnetic order is undecided, since the lowest states are too close to rank with confidence. DFT often gives a metal weak moments that the real one lacks, so this one's may not be real."]}, "run_times": {"this_property": ["r²SCAN single point with electric field gradients, 2 runs (12 atoms, spin-polarised): 48 s (350 k-points) and 80 s (768 k-points) on 16 vCPUs (Intel Xeon).", "r²SCAN single point (12 atoms, 350 k-points, spin-polarised): 45 s on 16 vCPUs (Intel Xeon).", "Together these used 46 vCPU-minutes."]}}